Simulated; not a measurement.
{"formula": "Rb2(AsF6)F2", "space_group": "C2/m", "property": "relaxed structure and formation energy", "method": {"name": "r²SCAN", "program": "dft", "known_error": "On oxides and halides in our tests, it missed measured formation enthalpies by 0.07 eV per atom and volumes by 1% on average. Its competing phases and elements may have used any of our builds. Put on one zero, their energies agreed within 0.13 meV per atom in nine of ten, but about one magnetic run in fifty ended in another state."}, "notes": ["A learned potential took the relaxation's first steps, and DFT finished it. No distortion of lower symmetry was looked for, except any that an order of spins or orbitals brings, so the crystal may be unstable against one.", "The hull is built from a list of measured and predicted phases of these elements, in the same method. Most of those were relaxed by a learned potential and then loosely by DFT, which in a few left the potential's cell as it was.", "A label such as F1 counts that element's sites, in the structure's order.", "The formation energy is relative to bcc Rb, black As (not its usual form) and F₂ molecules.", "Our list of phases has no other structure of this formula, so none was compared.", "Where the moments lie on non-metals, the gap in r²SCAN can be far narrower than a hybrid functional's.", "r²SCAN can choose the wrong magnetic order, or give one to a crystal that really has none."], "caution": "Some of these results are doubtful; see the notes after them.", "values": {"formation_energy_eV_per_atom": -2.442, "energy_above_hull_meV_per_atom": 44, "cohesive_energy_eV_per_atom": 3.48, "band_gap_eV": 2.42, "gap_is_direct": true, "least_direct_gap_eV": 2.42, "density_g_per_cm3": 3.12, "volume_Å3_per_atom": 19.24, "magnetic_order": "ferromagnetic", "kind_of_order_is_decided_in_this_method": false, "net_moment_μB_per_formula_unit": 1.0, "dimensions_of_bonding": 3, "is_polar": false, "nearest_neighbours_Å": {"As–F": 1.73, "F–F": 1.97, "Rb–F": 2.74}, "neighbours": {"Rb": "8 F at 2.74 to 2.99 Å", "As": "6 F (2 at 1.73 and 4 at 1.75 Å) [AsF₆ octahedron]", "F1": "1 As at 1.73 Å and 1 Rb at 2.83 Å", "F2": "1 F at 1.97 Å and 3 Rb (1 at 2.74, 1 at 2.76 and 1 at 2.78 Å)", "F3": "1 As at 1.75 Å and 2 Rb at 2.92 and 2.99 Å"}, "shortest_distances_of_other_pairs_Å": {"Rb–Rb": 3.89}, "lowest_mixture_of_other_formulas": [{"formula": "RbAsF6", "space_group": "R-3", "share_of_atoms": 0.727, "formation_energy_eV_per_atom": -2.654, "structure_is_from": "the Materials Project"}, {"formula": "RbF2", "space_group": "I4/mmm", "share_of_atoms": 0.273, "formation_energy_eV_per_atom": -2.038, "structure_is_from": "Alexandria"}], "energy_above_that_mixture_meV_per_atom": 44}, "structure": {"cell": {"a": 11.255, "b": 8.091, "c": 5.067, "beta": 113.43}, "sites": [["Rb", "4i", 0.3248, 0, 0.7049], ["As", "2a", 0, 0, 0], ["F", "4i", 0.0937, 0, 0.8002], ["F", "4i", 0.4315, 0, 0.3036], ["F", "8j", 0.1001, 0.1521, 0.2235]], "relaxed_in": "r²SCAN", "before_relaxation": {"source": "a calculated one from the Alexandria database", "space_group": "C2/m", "cell": {"a": 11.387, "b": 8.245, "c": 5.17, "beta": 113.1}, "sites": [["Rb", "4i", 0.3256, 0, 0.7053], ["As", "2a", 0, 0, 0], ["F", "4i", 0.0943, 0, 0.7992], ["F", "4i", 0.4309, 0, 0.3046], ["F", "8j", 0.1008, 0.1521, 0.222]]}}, "notes_on_the_results": {"notes": ["The lowest orders that were compared lie within 1 meV per magnetic atom of each other, so in this method the crystal would order only below about 10 K, if at all, unless other pairs of spins couple more strongly.", "The relaxed crystal is itself among the listed phases, one from Alexandria.", "The magnetic order is undecided, since the lowest states are too close to rank with confidence.", "The band gap is direct, at the zone-boundary point k = (1, 0, 0). Both edges of the gap belong to the minority spin. The conduction bands are as low at the zone-boundary point k = (0, 0, 0.5), to within 0.01 eV. Here k is in the reciprocal axes of the conventional cell."]}, "run_times": {"relaxation_and_ground_state": ["The learned potential PET-MAD, first guess at the structure, which DFT may not use (11 atoms): 15 s on 4 vCPUs (AMD EPYC).", "r²SCAN single point, 11 runs: from 4 s (11 atoms, 32 k-points, light settings) to 15 s (22 atoms, 16 k-points, spin-polarised, light settings) on 4 vCPUs, summing to 1.9 min.", "r²SCAN single point, 7 runs (spin-polarised): from 4 s (22 atoms, 16 k-points, light settings) to 20 s (22 atoms, 128 k-points) on 16 vCPUs, summing to 59 s.", "r²SCAN relaxation (11 atoms, 45 k-points, spin-polarised, 6 steps): 5 s on 16 vCPUs (AMD EPYC).", "r²SCAN single point (11 atoms, 32 k-points, spin-polarised, light settings): 20 s on 4 vCPUs (Intel Xeon).", "r²SCAN single point with band energies, 2 runs (11 atoms, 256 k-points, spin-polarised): 8 s (bands at 79 k-points) and 8 s (bands at 29 k-points) on 16 vCPUs (AMD EPYC).", "Together these used 31 vCPU-minutes."]}}